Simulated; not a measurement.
{"step": "AlBr* → Al* + Br*", "face": "D0₂₃-ZrAl₃(110)", "about": "Part of a network of reactions for the thermal atomic layer deposition of ZrAl3 on itself. The slab was cut from the crystal at rev-vdW-DF2's lattice (a = 4.007, c = 17.296 Å), and is 8.6 Å thick, with its lowest 57% of atoms held and Al outermost. In rev-vdW-DF2 it had the lowest surface energy of 26 endings of 5 low-index faces that aren't polar, each in its smallest cell, at chemical potentials midway between those of the film's equilibria with its two neighbouring solids. In rev-vdW-DF2's tests of this slab with Cl, CO and an adatom, a finer k-mesh than the energies' moved an energy of adsorption by up to 0.03 eV (1.9%), a wider cell (where the site was the same) by 0.01 eV (0.7%), and more held layers by 0.05 eV (3.6%), where the percentages are of those energies' mean size. The film is taken to be this form of the crystal, though it may grow in another, or be amorphous.", "method": "Plane-wave PAW DFT in our DFT code. rev-vdW-DF2 made the structures and vibrations, from starts that learned potentials proposed, and r²SCAN+rVV10, optB88-vdW and RPBE are single points on those structures. optB88-vdW is close kin to rev-vdW-DF2, so their agreement shows little, and RPBE has no dispersion, so it binds large fragments too weakly. A star marks what is adsorbed. Each fragment is alone in its cell on a clean face, where a film that grows is crowded and rough. Energies are electronic, with no zero-point energy unless they say so. The slab is Al66Zr18, with its lowest 48 atoms held, in a cell of 1.47 nm² by 25 Å, with a dipole correction. Its k-mesh is 2×2 shifted for structures and 3×3 shifted for energies, which are extrapolated from a Gaussian smearing of 0.2 eV. Each energy had a search for lower electronic states. rev-vdW-DF2's also tested for a magnet, and the other methods have spin only where it found one. Wavenumbers are with the slab held still, so by the reduced mass the stretch of a bond to one of its atoms is too low, by up to about half where that atom is much the lighter. Reactants and products are each at their lowest found, and apart, from runs that aren't among those timed here. Free molecules and solids were relaxed in rev-vdW-DF2 too, in cells and meshes of their own, and each method has one cutoff for them and the slab. Atoms count as bonded within 1.22 times the sum of their covalent radii plus 0.1 Å, and hollows of different stacking aren't told apart.", "search": "The learned potential PET-MAD began 18 scans and 40 guesses with the bonds half made, and refined the lowest, which it also tried at 24 other places. Another learned potential climbed from 32 copies of the lowest tops. DFT tried 4 of the lowest paths, and a lower one may exist. Moves between sites and conformers are taken to be faster than the step. One calculator jumped between all these structures, which is the likely cause of any warning on its trajectory's energy.", "known_errors": ["Against 15 barriers of small molecules on Ru, Rh, Ir and NiAl, derived from measurements (three are those of functionals that match molecular beams, one of them RPBE), the mean absolute error was 0.41 eV (46% of the mean size) in rev-vdW-DF2, 0.50 (55%) in r²SCAN+rVV10, 0.35 (39%) in optB88-vdW and 0.16 (18%) in RPBE. On average rev-vdW-DF2 put the 7 from the gas 0.56 eV (77%) too low, the 5 splittings on the surface 0.29 eV (31%) too low and the 3 recombinations 0.28 eV (22%) too high. In rev-vdW-DF2, 29 differences between them of over 0.2 eV (0.87 on average) were 58% off, and 86% had the right sign. So rev-vdW-DF2 missed our pass mark (0.2 eV and 25%, with differences under 50% off and 85% right in sign). RPBE met it. Trends between faces are barely tested. No measured case had a halogen, a precursor or a large ligand, or was on Mo or a silicide.", "In all 26 whole reactions that were checked against tabulated enthalpies (of metal halides, carbonyls and RuO₄), all four methods put the way from the gaseous precursor to the film too far uphill, by a mean 1.6 to 1.9 eV a molecule (47% to 57% of the mean size). Their spread doesn't show this error, and how it's shared among the steps is unknown.", "A random 162 steps were searched again on PET-MAD alone, about three times as hard and from another seed. In rev-vdW-DF2 its top was over 0.1 eV lower (about 14% of a typical barrier) in 24, and that much higher in 11. Only 10 of the lower ones were converged saddles that lead to the products, and those were at most 0.5 eV lower.", "As a test of the program alone, VASP made r²SCAN+rVV10 single points on the same structures for 1099 steps of smaller fragments without spin. Its barriers differed from our DFT code's by a mean 0.004 eV (0.6% of their mean size), and by at most 0.03."], "outcome": "The top is a saddle that was converged on DFT's forces, with a negative curvature along its mode. DFT relaxations from its two sides gave the structures before and after it. Those could stop at 0.05 eV/Å, so either may be a shelf and no true minimum.", "top_above_the_reactants_eV": {"rev-vdW-DF2": 0.23, "r²SCAN+rVV10": 0.36, "optB88-vdW": 0.23, "RPBE": 0.32, "range": "0.13 eV, 46% of their mean size (0.13 eV without RPBE)"}, "top_above_the_free_molecule_eV": {"rev-vdW-DF2": -1.69, "r²SCAN+rVV10": -2.02, "optB88-vdW": -1.6, "RPBE": -1.33, "range": "0.69 eV, 42% of their mean size (0.42 eV without RPBE)", "signs": "agree"}, "reaction_energy_eV": {"rev-vdW-DF2": -0.38, "r²SCAN+rVV10": -0.34, "optB88-vdW": -0.37, "RPBE": -0.3, "range": "0.08 eV, 23% of their mean size (0.04 eV without RPBE)", "signs": "agree"}, "rates": {"about": "By transition-state theory, at kT/h over the highest in free energy of the top and the two sides, with no tunnelling, diffusion or count of equivalent paths. Where two fragments meet, a constant is per site, and is to be multiplied by both coverages. The adsorbate's atoms vibrate harmonically on a rigid slab, with imaginary modes and those under 50 cm⁻¹ raised to that, which understates the entropy of what is loosely bound.", "°C": [200, 300, 400], "forward": {"rev-vdW-DF2_zero_point_change_to_the_top_eV": -0.01, "rev-vdW-DF2_prefactor_over_the_top_at_300_°C_per_s": "2.0e+12", "log10_rate_constant_per_s": {"rev-vdW-DF2": [10.0, 10.4, 10.7], "r²SCAN+rVV10": [8.6, 9.2, 9.7], "optB88-vdW": [10.0, 10.4, 10.7], "RPBE": [9.1, 9.7, 10.1], "range": [1.4, 1.2, 1.0], "range_without_RPBE": [1.4, 1.2, 1.0]}}, "backward": {"rev-vdW-DF2_zero_point_change_to_the_top_eV": -0.01, "rev-vdW-DF2_prefactor_over_the_top_at_300_°C_per_s": "2.4e+12", "log10_rate_constant_per_s": {"rev-vdW-DF2": [5.9, 7.0, 7.8], "r²SCAN+rVV10": [5.0, 6.3, 7.2], "optB88-vdW": [6.1, 7.2, 8.0], "RPBE": [5.9, 7.0, 7.8], "range": [1.1, 0.9, 0.8], "range_without_RPBE": [1.1, 0.9, 0.8]}}, "from_the_gas": {"about": "Of an ideal gas that is trapped at every collision, and then either leaves or takes this step, on 15 sites a nm².", "collisions_per_site_and_s_at_10_Pa": [7800.0, 7100.0, 6500.0], "log10_chance_per_collision": {"rev-vdW-DF2": [0.0, 0.0, 0.0], "r²SCAN+rVV10": [0.0, 0.0, 0.0], "optB88-vdW": [0.0, 0.0, 0.0], "RPBE": [0.0, 0.0, 0.0], "range": [0.0, 0.0, 0.0], "range_without_RPBE": [0.0, 0.0, 0.0]}}}, "in_rev-vdW-DF2": {"apart": {"AlBr*": "Al to 5 Al", "Al*": "Al to 5 Al", "Br*": "Br to 2 Al"}, "along_the_path": {"before": {"eV_against_the_top_on_the_structures_mesh": -0.25, "parting_Al1–Br2_Å": 2.31, "bonded": "Al to 5 Al"}, "top": {"eV_against_the_top_on_the_structures_mesh": 0.0, "parting_Al1–Br2_Å": 2.96, "bonded": "Al to 5 Al; Br to 1 Al"}, "after": {"eV_against_the_top_on_the_structures_mesh": -0.2, "parting_Al1–Br2_Å": 4.0, "bonded": "Al to 5 Al; Br to 2 Al"}}, "at_the_top": {"bonds_to_the_slab_Å": {"Al1–Al(s)": [2.62, 2.74, 2.79, 2.83, 2.97], "Br2–Al(s)": [2.47]}, "own_bonds_Å": {"Al1–Br2": 2.96}, "bader_charge_e": -0.6, "bader_charges_e": {"Al1": 0.18, "Br2": -0.78}, "work_function_eV": {"clean": 4.21, "with_it": 4.5}, "largest_move_of_a_slab_atom_Å": 0.4, "wavenumbers_cm-1": "33i 34 92 143 195 202", "structure_Å": "Al1 0.00 0.00 1.10; Br2 0.08 -2.69 2.34; Al(s) -0.08 -0.09 -1.52; Al(s) -2.56 0.39 0.06; Al(s) -0.60 2.45 0.02; Al(s) 0.49 -2.67 -0.09; Al(s) 2.43 -0.60 -0.21"}}, "notes": ["No barrier was sought between the gas and its adsorbed state."], "run_times": ["a search for a fragment's poses with the learned potential PET-MAD (86 atoms): 219 s on 16 vCPUs (Intel Xeon).", "a search for a step's saddles with the learned potential PET-MAD (86 atoms): 285 s on 16 vCPUs (AMD EPYC).", "rev-vdW-DF2 search for a saddle and its ends in our DFT code, with the learned potential PET-MAD choosing the steps, 2 runs (86 atoms): 604 to 709 s each on 16 vCPUs (Intel Xeon).", "rev-vdW-DF2 relaxation of a slab in our DFT code (84 atoms): 34 s on 16 vCPUs (Intel Xeon).", "rev-vdW-DF2 single point on a slab in our DFT code, with a search for lower electronic states, 3 runs (84 to 86 atoms): 63 to 272 s each on 16 vCPUs (AMD EPYC, Intel Xeon).", "r²SCAN+rVV10 single point on a slab in our DFT code, with a search for lower electronic states, 2 runs (84 to 86 atoms): 99 to 319 s each on 16 vCPUs (AMD EPYC, Intel Xeon).", "optB88-vdW single point on a slab in our DFT code, with a search for lower electronic states, 2 runs (84 to 86 atoms): 56 to 133 s each on 16 vCPUs (AMD EPYC, Intel Xeon).", "RPBE single point on a slab in our DFT code, with a search for lower electronic states, 2 runs (84 to 86 atoms): 31 to 34 s each on 16 vCPUs (AMD EPYC, Intel Xeon).", "searches for saddles and their ends with a learned potential, and not DFT (86 atoms): 13 s on one shared H100.", "rev-vdW-DF2 force constants of an adsorbate by finite differences in our DFT code (86 atoms): 178 s on 16 vCPUs (Intel Xeon)."]}